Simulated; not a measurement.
{"formula": "MgHg2S3", "space_group": "Imm2", "property": "point defect", "of": {"defect": "Li on Mg's site"}, "method": {"name": "DD-RSH-CAM supercell at one k-point, with the atoms held where r²SCAN+rVV10 left them after a search in PBEsol, and corrected for its size", "program": "VASP 6.6.1, with our DFT code for the band gap and the permittivities, and pydefect 0.10.1 for the correction", "known_error": "Four deep acceptors' levels were 0.4 to 1.2 eV deeper than measured."}, "notes": ["Charges from +1 to −1 were calculated, in a supercell of 48 atoms whose images lie 10.1 Å apart. There, at one mean-value k-point, away from Γ, VASP relaxed ten defect structures with PBEsol, and then, with r²SCAN+rVV10, the best at each charge that the defect held. A relaxation stops, often at its first step in the second functional, once it is predicted to gain under 4 meV more in the first or 8 meV in the second, and that gain is counted. One that runs out of steps may have up to 50 meV left. The size correction (after Kumagai and Oba) uses a static permittivity of 13.0 to 15.6 by axis.", "This Li has no valence electron left to give once the defect's charge is −1, so at +1 the further holes are on the host's atoms. Only the nearest neighbours are listed, so longer bonds may be left out.", "The remaining notes are on the crystal's structure and ground state.", "Without spin–orbit coupling, a narrow gap in r²SCAN+rVV10 of a compound of Sb, Te, Hg or Tl can be too wide as well as too narrow."], "caution": "Some of these results are doubtful; see the notes after them.", "structure": {"cell": {"a": 4.125, "b": 12.313, "c": 5.781}, "sites": [["Mg", "2a", 0, 0, 0], ["Hg", "4d", 0, 0.3348, 0.0057], ["S", "2b", 0, 0.5, 0.2739], ["S", "4d", 0, 0.161, 0.2455]], "relaxed_in": "r²SCAN+rVV10", "starting_structure": "a calculated one from the Alexandria database"}, "values": {"host_band_gap_eV": 1.96, "stable_charges": [1, -1], "transition_levels": [{"charges": "+1/-1", "above_valence_band_eV": 0.76, "below_conduction_band_eV": 1.2}]}, "ground_state": {"method": "r²SCAN+rVV10", "program": "our DFT code", "energy_above_hull_meV_per_atom": 54, "magnetic_order": "none"}, "notes_on_the_results": {"notes": ["VASP then ran DD-RSH-CAM on two of the defect's structures and on the perfect cell, with the atoms held. Those are the states that were stable in r²SCAN or might become so, and the hybrid hasn't tested any other charge. The valence-band top is the perfect cell's highest level, moved by r²SCAN's step from its k-point to the true top, and the gap of 2.0 eV is DD-RSH-CAM's by our DFT code. These values leave out spin–orbit coupling, which narrows the ground state's gap by 0.02 eV. DD-RSH-CAM's share of exact exchange falls from 100% at short range to 15% at long range, which is the inverse of the crystal's electronic permittivity, and is half way between at 0.4 Å.", "As the Fermi level rises through the gap, the defect's charge goes from +1 to −1. (+1/−1) lies 0.76 eV above the valence-band top and 1.20 eV below the conduction-band bottom. It takes more than one electron at once (negative U), and there the charge 0 lies 0.73 eV higher by a hydrogen-like estimate.", "Counting from the valence-band top, the study from r²SCAN+rVV10's energies, in HSE06's gap of 1.5 eV, has (+1/−1) at 0.33 eV. That puts (+1/−1) 1.21 eV below HSE06's conduction-band bottom.", "At a charge of −1, it has 4 S at 2.39 Å, where Mg had 4 S at 2.44 Å. At a charge of +1, it has 4 S at 2.29 to 2.42 Å, where Mg had 4 S at 2.44 Å, and lies 0.4 Å off the site, and 2 S atoms have moved 0.9 to 1.0 Å off their sites, and two S have formed a bond of 2.10 Å.", "Another form of this crystal is 1 meV per atom lower, so this one may be unstable to a distortion that this supercell can't hold."]}, "run_times": {"this_property": ["Our DFT code, r²SCAN DFPT permittivity and Born charges with their ground state (6 atoms, 144 k-points, 972-point k-mesh for the density and further k-points of its own for the field's response): 2.5 min on 4 vCPUs (Intel Xeon 6975P-C).", "Our DFT code, RPA@r²SCAN dielectric matrix at one q-point with its ground state (6 atoms, 9 k-points, 1,318 empty bands, 150 eV screening cutoff): 16 s on 16 vCPUs (AMD EPYC).", "Our DFT code, DD-RSH-CAM single point (6 atoms, 135 k-points): 29 s on 16 vCPUs (AMD EPYC).", "Our DFT code, r²SCAN single point, 2 runs (6 atoms): 4 s (64 k-points) and 12 s (243 k-points) on 4 vCPUs (Intel Xeon 6975P-C).", "Our DFT code, r²SCAN single point with band energies (6 atoms, 144 k-points, bands at 162 k-points): 7 s on 16 vCPUs (AMD EPYC).", "Our DFT code, r²SCAN single point with band energies (6 atoms, 144 k-points, bands at 4 k-points): 7 s on 4 vCPUs (Intel Xeon Platinum 8488C).", "Our DFT code, HSE06 single point (6 atoms, 135 k-points): 48 s on 16 vCPUs (AMD EPYC).", "Our DFT code, r²SCAN single point with band energies (6 atoms, 135 k-points, bands at 4 k-points): 10 s on 4 vCPUs (AMD EPYC).", "Our DFT code, r²SCAN DFPT Γ-point phonons, permittivity and Born charges with their ground state (6 atoms, 144 k-points, 972-point k-mesh for the density and further k-points of its own for the field's response): 58 s on 16 vCPUs (AMD EPYC).", "pydefect, finite-size charge corrections, 14 runs: 2 to 3 s each on 4 vCPUs (AMD EPYC), summing to 38 s.", "Its runs, timed or not, include those on the perfect crystal, and the semilocal search for the defect's structures."]}}